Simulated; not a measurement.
{"formula": "FeRh5", "space_group": "Cmmm", "property": "relaxed structure and formation energy", "method": {"name": "r²SCAN", "program": "dft", "known_error": "On magnetic metals in our tests, it missed measured formation enthalpies by 0.08 eV per atom and volumes by 2% on average. Its competing phases and elements may have used any of our builds. Put on one zero, their energies agreed within 0.13 meV per atom in nine of ten, but about one magnetic run in fifty ended in another state."}, "notes": ["A learned potential took the relaxation's first steps, and DFT finished it. No distortion of lower symmetry was looked for, except any that an order of spins or orbitals brings, so the crystal may be unstable against one.", "The hull is built from a list of measured and predicted phases of these elements, in the same method. Most of those were relaxed by a learned potential and then loosely by DFT, which in a few left the potential's cell as it was.", "In our tests the cohesive energies of 22 transition metals missed by 0.4 eV per atom on average, and a compound carries its elements' errors in proportion.", "The states at the Fermi level are averaged over about 0.1 eV.", "A label such as Rh1 counts that element's sites, in the structure's order.", "The formation energy is relative to ferromagnetic bcc Fe and fcc Rh.", "Our list of phases has no other structure of this formula, so none was compared.", "r²SCAN puts the magnetic metals Cr, Fe and Co too low in energy beside many of their compounds, so one that has been made can seem unstable, most of all where that element is among its competing phases. In our tests, the formation energies of CoSb, Co₂P, Zr₂Co, HfCo₂, FeGe, FeSi and Cr₃Si lay about 0.1 to 0.2 eV per atom above measured ones, but those of Pt's alloys with Cr or Fe (CrPt₃, FePt, FePt₃ and Fe₃Pt) lay about as far below.", "r²SCAN can give a metal moments that are too large, or that the real one lacks, and can choose the wrong order."], "structure": {"cell": {"a": 3.778, "b": 11.361, "c": 3.784}, "sites": [["Fe", "2a", 0, 0, 0], ["Rh", "2c", 0.5, 0, 0.5], ["Rh", "4i", 0, 0.335, 0], ["Rh", "4j", 0, 0.1652, 0.5]], "relaxed_in": "r²SCAN", "before_relaxation": {"source": "a calculated one from the Open Quantum Materials Database", "space_group": "Cmmm", "cell": {"a": 3.818, "b": 11.394, "c": 3.82}, "sites": [["Fe", "2a", 0, 0, 0], ["Rh", "2c", 0.5, 0, 0.5], ["Rh", "4i", 0, 0.3357, 0], ["Rh", "4j", 0, 0.1646, 0.5]]}}, "values": {"formation_energy_eV_per_atom": -0.06, "energy_above_hull_meV_per_atom": 24, "cohesive_energy_eV_per_atom": 5.37, "band_gap_eV": 0.0, "states_at_fermi_level_per_eV_per_atom": 1.04, "unenhanced_sommerfeld_coefficient_mJ_per_K2_per_mol_of_atoms": 2.46, "density_g_per_cm3": 11.66, "volume_Å3_per_atom": 13.54, "magnetic_order": "antiferromagnetic", "kind_of_order_is_decided_in_this_method": true, "net_moment_μB_per_formula_unit": 0.0, "dimensions_of_bonding": 3, "is_polar": false, "nearest_neighbours_Å": {"Fe–Rh": 2.66, "Rh–Rh": 2.66}, "neighbours": {"Fe": "12 Rh (4 at 2.66 and 8 at 2.67 Å) [cuboctahedron]", "Rh1": "8 Rh at 2.66 Å and 4 Fe at 2.67 Å [cuboctahedron]", "Rh2": "2 Fe at 2.66 Å and 10 Rh (2 at 2.66, 4 at 2.67 and 4 at 2.70 Å) [cuboctahedron]", "Rh3": "10 Rh (2 at 2.66, 4 at 2.67 and 4 at 2.70 Å) and 2 Fe at 2.67 Å [cuboctahedron]"}, "shortest_distances_of_other_pairs_Å": {"Fe–Fe": 3.78}, "lowest_mixture_of_other_formulas": [{"formula": "FeRh7", "space_group": "Fm-3m", "share_of_atoms": 0.889, "formation_energy_eV_per_atom": -0.065, "structure_is_from": "Alexandria"}, {"formula": "FeRh", "space_group": "Pm-3m", "share_of_atoms": 0.111, "formation_energy_eV_per_atom": -0.235, "structure_is_from": "the Materials Project"}], "energy_above_that_mixture_meV_per_atom": 24}, "notes_on_the_results": {"notes": ["The relaxed crystal is itself among the listed phases, one from OQMD."]}, "run_times": {"relaxation_and_ground_state": ["The learned potential PET-OMat, first guess at the structure, which DFT may not use (6 atoms): 8 s on 4 vCPUs (AMD EPYC).", "r²SCAN single point, 4 runs (6 atoms): from 9 s (120 k-points, spin-polarised) to 35 s (972 k-points, spin-polarised) on 4 vCPUs (AMD EPYC), summing to 77 s.", "r²SCAN single point, 6 runs (12 atoms, spin-polarised): from 8 s (288 k-points, light settings) to 19 s (540 k-points) on 16 vCPUs (AMD EPYC), summing to 70 s.", "r²SCAN relaxation, 2 runs (spin-polarised): 13 s (6 atoms, 480 k-points, 6 steps) and 17 s (12 atoms, 240 k-points, 4 steps) on 16 vCPUs (AMD EPYC).", "r²SCAN single point with band energies (12 atoms, 540 k-points, bands at 204 k-points, spin-polarised): 31 s on 16 vCPUs (AMD EPYC).", "Together these used 41 vCPU-minutes."]}}